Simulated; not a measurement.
{"formula": "ZnTiAs2O6", "space_group": "Pm", "property": "orbital make-up of the electronic states", "method": {"name": "r²SCAN, with Löwdin's projections of the states", "program": "our DFT code", "known_error": "In our tests on 61 crystals, our DFT code and VASP agreed within 0.05 eV on a centre and 1 point on a share nine times in ten, but another choice of orbitals often changes a share by 10 to 60% of itself, and typically moves a centre by 0.1 eV, or by 0.3 for an early metal's d and 0.7 for a metal's p."}, "notes": ["Our DFT code projects the states on free atoms' orbitals, made orthogonal by Löwdin's method, and our own script averages over energy, so counts and shares are approximate.", "A shell's centre is the mean energy of the middle 80% of its filled states, over all its element's atoms, and its marks are the means around their 10% and 90% points. Its count includes its share of the bonds, so a formally empty shell has one too.", "What a shell has below the lowest energy that is counted, as in the 2s bands of N, O and F, is left out, so its count can be short.", "In our tests against measurement (in arXiv:1505.05245 and arXiv:2007.11150), r²SCAN put the d states of Zn and Cd 1.6 to 3.2 eV too high.", "Energies are from the valence-band top, and states are counted down to −12 eV, or −17 for Zn 3d and As 4s. A shell may have gaps between its marks, so its centre is a mean and needn't be a level. Weight in a distant band can pull a mark far out, and the centre too.", "The shares of the highest filled and the lowest empty state are means over any states that are degenerate with them. Those within 0.3 eV can differ, since a flatter band nearby can outweigh that state.", "The rest of the states lies in shells that aren't named, such as most elements' outer s, or in no orbital, as between the atoms. Most metals' empty p shells aren't projected on, so their neighbours' counts and shares take in part of that weight.", "The remaining notes are on the crystal's structure and ground state.", "In a wide-gap oxide of Ti, V, Nb, Ta, Mo or W, the gap in r²SCAN is typically 0 to 15% below the measured edge of absorption, by our tests."], "caution": "The crystal's structure or ground state is in some doubt; see the notes after the results.", "structure": {"cell": {"a": 3.911, "b": 5.671, "c": 6.163, "beta": 94.81}, "sites": [["Zn", "1a", 0, 0, 0], ["Ti", "1b", 0.0213, 0.5, 0.4494], ["As", "1a", 0.3913, 0, 0.6072], ["As", "1b", 0.3694, 0.5, 0.086], ["O", "1a", 0.5075, 0, 0.8891], ["O", "1b", 0.5509, 0.5, 0.3792], ["O", "2c", 0.086, 0.2413, 0.6298], ["O", "2c", 0.078, 0.2843, 0.1714]], "relaxed_in": "r²SCAN", "starting_structure": "a calculated one from the Alexandria database"}, "values": {"filled_shells": {"Zn 3d": {"electrons_per_atom": 9.9, "centre_eV": -4.37, "lower_mark_eV": -5.4, "upper_mark_eV": -2.3}, "Ti 3d": {"electrons_per_atom": 2.0, "centre_eV": -3.45, "lower_mark_eV": -5.8, "upper_mark_eV": -1.2}, "As 4s": {"electrons_per_atom": 1.4, "centre_eV": -6.52, "lower_mark_eV": -9.2, "upper_mark_eV": -0.4}, "As 4p": {"electrons_per_atom": 1.6, "centre_eV": -3.49, "lower_mark_eV": -5.5, "upper_mark_eV": -0.4}, "O 2p": {"electrons_per_atom": 5.0, "centre_eV": -2.86, "lower_mark_eV": -6.0, "upper_mark_eV": -0.6}}, "shares_within_0.3_eV_of_the_valence_band_top_percent": {"O 2p": 62, "As 4p": 16, "As 4s": 15, "Zn 3d": 2, "Ti 3d": 2, "the rest": 3}, "shares_within_0.3_eV_of_the_conduction_band_bottom_percent": {"Ti 3d": 79, "O 2p": 10, "As 4p": 7, "the rest": 4}, "shares_of_the_highest_filled_state_percent": {"O 2p": 63, "As 4p": 17, "As 4s": 14, "Zn 3d": 4, "the rest": 3}, "shares_of_the_lowest_empty_state_percent": {"Ti 3d": 77, "As 4p": 8, "O 2p": 8, "the rest": 7}}, "ground_state": {"method": "r²SCAN", "program": "our DFT code", "energy_above_hull_meV_per_atom": 75, "magnetic_order": "none"}, "notes_on_the_results": {"notes": ["The remaining notes are on the crystal's structure and ground state.", "The crystal's relaxation moved far from the starting structure."]}, "run_times": {"this_property": ["Our DFT code, r²SCAN single point with density of states (10 atoms, 140 k-points, 1,260-point k-mesh for the density of states): 25 s on 16 vCPUs (AMD EPYC)."]}}